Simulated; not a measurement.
{"formula": "InV3O9", "space_group": "C2/c", "property": "electric field gradients and quadrupole couplings", "method": {"name": "r²SCAN", "program": "dft", "known_error": "In our tests on 74 crystals, 83 quadrupole couplings of various elements lay typically 10% from the measured ones, and within 25% four times in five, though small ones can be far off."}, "notes": ["The gradients are for atoms at rest. Vzz is the tensor's principal value of largest size. A coupling is the size of eQVzz/h, for the isotope's tabulated quadrupole moment Q (Stone, IAEA, INDC(NDS)-0833, 2021). A site's number counts its element's sites in the structure's order.", "Spin–orbit coupling is left out, which can move the gradients at and beside In. In our tests it moved some heavy elements' by next to nothing, and Bi's in Bi₂Se₃ by over half.", "The remaining notes are on the crystal's structure and ground state.", "In our tests on thirteen oxides of pentavalent V, the gap in r²SCAN was from 13% narrower than the measured one to 30% wider, and more often wider."], "caution": "Some of these results are doubtful; see the notes after them.", "structure": {"cell": {"a": 14.443, "b": 7.193, "c": 10.341, "beta": 125.92}, "sites": [["In", "4c", 0.25, 0.25, 0], ["V", "4e", 0, 0.4651, 0.25], ["V", "8f", 0.1159, 0.1016, 0.1773], ["O", "4a", 0, 0, 0], ["O", "8f", 0.0692, 0.3217, 0.193], ["O", "8f", 0.0967, 0.4039, 0.9025], ["O", "8f", 0.1534, 0.0296, 0.8324], ["O", "8f", 0.2252, 0.1266, 0.1666]], "relaxed_in": "r²SCAN", "starting_structure": "a calculated one from the Alexandria database"}, "values": {"sites": {"In": {"Vzz_1e21_V_per_m2": -1.9, "asymmetry": 0.33, "Vzz_axis": "at 24° to its shortest bond (to O)", "isotope": "115In", "quadrupole_coupling_size_MHz": 35.5, "highest_NQR_line_MHz": 5.87}, "V1": {"Vzz_1e21_V_per_m2": 3.8, "asymmetry": 0.79, "isotope": "51V", "quadrupole_coupling_size_MHz": 4.77, "highest_NQR_line_MHz": 0.955}, "V2": {"Vzz_1e21_V_per_m2": -2.97, "asymmetry": 0.88, "isotope": "51V", "quadrupole_coupling_size_MHz": 3.73, "highest_NQR_line_MHz": 0.733}, "O1": {"Vzz_1e21_V_per_m2": 4.86, "asymmetry": 0.67, "isotope": "17O", "quadrupole_coupling_size_MHz": 3.01, "highest_NQR_line_MHz": 0.841}, "O2": {"Vzz_1e21_V_per_m2": 4.47, "asymmetry": 0.24, "isotope": "17O", "quadrupole_coupling_size_MHz": 2.77, "highest_NQR_line_MHz": 0.821}, "O3": {"Vzz_1e21_V_per_m2": 4.28, "asymmetry": 0.91, "isotope": "17O", "quadrupole_coupling_size_MHz": 2.65, "highest_NQR_line_MHz": 0.71}, "O4": {"Vzz_1e21_V_per_m2": 3.83, "asymmetry": 0.88, "isotope": "17O", "quadrupole_coupling_size_MHz": 2.37, "highest_NQR_line_MHz": 0.64}, "O5": {"Vzz_1e21_V_per_m2": 3.89, "asymmetry": 0.77, "isotope": "17O", "quadrupole_coupling_size_MHz": 2.41, "highest_NQR_line_MHz": 0.661}}}, "ground_state": {"method": "r²SCAN", "program": "dft", "energy_above_hull_meV_per_atom": 0, "magnetic_order": "none"}, "notes_on_the_results": {"notes": ["By Löwdin's projections, In's p orbital along the axis of Vzz holds 0.38 electrons, and the two across it 0.37 each on average. These counts move charge from anions to cations, so they compare only between sites with like neighbours, and to about 0.03 electron. In our tests an imbalance of under 0.2 electron followed the gradient poorly.", "Where the asymmetry is near 1, Vzz's sign and axis say little."]}, "run_times": {"this_property": ["r²SCAN single point with electric field gradients (26 atoms, 96 k-points): 16 s on 16 vCPUs (AMD EPYC).", "r²SCAN single point (26 atoms, 96 k-points): 17 s on 16 vCPUs (AMD EPYC).", "Together these used 8.8 vCPU-minutes."]}}